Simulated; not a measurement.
{"formula": "BaAg2SbCl8", "space_group": "P-1", "property": "Bader charges", "method": {"name": "r²SCAN+rVV10, with Bader's analysis of the density", "program": "our DFT code", "known_error": "In our tests on over 100 crystals, our DFT code's and VASP's mean charges of an element differed by 0.01 e in the median, and by about 0.3 e at most, in perchlorates, where our DFT code's match a calculation with all the electrons."}, "notes": ["Sites are numbered by element in the order of the structure's list, and are given only where an element's atoms differ by 0.05 e or more.", "A Bader charge is not an oxidation state: in a salt it's usually smaller, and in an alloy it also counts how the atoms share the space.", "Our own script averages the atoms' charges, and gives any maximum of the density on a bond between two like atoms of a non-metal or metalloid to those atoms.", "Electrons between the atoms, as in an electride, count as an atom's unless the density has a maximum there.", "The values leave out spin–orbit coupling."], "caution": "The crystal's structure or ground state is in some doubt; see the notes after the results.", "values": {"mean_charges_e": {"Ag": 0.7, "Ba": 1.64, "Sb": 1.82, "Cl": -0.61}, "charges_of_unlike_sites_e": {"Cl1": -0.61, "Cl2": -0.6, "Cl3": -0.55, "Cl4": -0.67}, "mean_basin_volumes_Å3": {"Ag": 20.2, "Ba": 28.1, "Sb": 16.6, "Cl": 30.6}}, "structure": {"cell": {"a": 6.156, "b": 6.378, "c": 8.63, "alpha": 80.95, "beta": 86.3, "gamma": 88.63}, "sites": [["Ag", "2i", 0.4772, 0.4777, 0.2418], ["Ba", "1a", 0, 0, 0], ["Sb", "1b", 0, 0, 0.5], ["Cl", "2i", 0.1429, 0.7359, 0.7328], ["Cl", "2i", 0.1896, 0.7734, 0.3093], ["Cl", "2i", 0.3292, 0.242, 0.4895], ["Cl", "2i", 0.398, 0.2611, 0.9949]], "relaxed_in": "r²SCAN+rVV10", "starting_structure": "a calculated one from the Alexandria database"}, "ground_state": {"method": "r²SCAN+rVV10", "program": "our DFT code", "energy_above_hull_meV_per_atom": 100, "magnetic_order": "none"}, "repeats": [{"of": "Bader's analysis", "report": ["The program critic2 divided VASP's r²SCAN+rVV10 density of our DFT code's structure among the atoms by Bader's method.", "Bader charges, in e, as each element's mean: Ag +0.69, Ba +1.63, Sb +1.82 and Cl −0.60.", "Where an element's atoms differ, their charges by site are: Cl1 −0.61, Cl2 −0.59, Cl3 −0.55 and Cl4 −0.67."]}], "notes_on_the_results": {"notes": ["The remaining notes are on the crystal's structure and ground state.", "The ground state's Fermi level lies about 0.4 eV below a gap of about 2.6 eV, with 1 hole between them for every 12 atoms.", "In our runs, under 1% of the halogen-rich crystals that began from a measured structure were metals without moments. So the real crystal may distort, split its valences or take moments, and have a gap, though HSE06 seldom opened one in such a metal's own structure."]}, "run_times": {"this_property": ["Our DFT code, r²SCAN+rVV10 single point with Bader charges (12 atoms, 280 k-points): 25 s on 16 vCPUs (Intel Xeon)."]}}